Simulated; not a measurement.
{"formula": "Zr3SnN2", "space_group": "P6_3/mmc", "property": "plasma frequency and Fermi velocity", "method": {"name": "r²SCAN", "program": "The DFT code and BoltzTraP2 26.3.1", "known_error": "In our tests on 28 metals, its plasma frequencies missed the measured ones by 13% in the median and were mostly too high, most of all in the magnets Fe and FeSn, at 1.7 and 2.6 times the measured."}, "notes": ["BoltzTraP2 interpolated the bands from 616 irreducible k-points. The sums over the Fermi surface are at 300 K, without spin–orbit coupling. The plasma frequency is Drude's, unscreened. All electrons are taken to have one mean free path λ, which isn't calculated. Correlations that make electrons heavier are left out."], "structure": {"cell": {"a": 3.245, "c": 20.311}, "sites": [["Zr", "2a", 0, 0, 0], ["Zr", "4f", "1/3", "2/3", 0.1304], ["Sn", "2b", 0, 0, 0.25], ["N", "4f", "1/3", "2/3", 0.5636]], "relaxed_in": "r²SCAN", "starting_structure": "a calculated one from the Open Quantum Materials Database"}, "values": {"plasma_frequency_eV": 3.6, "rms_fermi_velocity_1e5_m_per_s": 5.22, "resistivity_times_mean_free_path_1e-16_ohm_m2": 20.6, "lowest_plasma_frequency_eV": 3.24, "highest_plasma_frequency_eV": 3.77, "resistivity_times_mean_free_path_along_best_axis_1e-16_ohm_m2": 19.1, "resistivity_times_mean_free_path_along_worst_axis_1e-16_ohm_m2": 24.4}, "ground_state": {"method": "r²SCAN", "program": "dft", "energy_above_hull_meV_per_atom": 42, "magnetic_order": "none"}, "notes_on_the_results": {"notes": ["The plasma frequency is 3.77 eV in the ab plane and 3.24 along c, with a root mean square of 3.60. On their own k-mesh, these sums have 0.28 states per eV and atom at the Fermi level.", "The resistivity times λ is 19.1 × 10⁻¹⁶ Ω m² in the ab plane and 24.4 along c, with a harmonic mean of 20.6."]}, "run_times": {"this_property": ["r²SCAN single point with band energies (12 atoms, 288 k-points, bands at 48 k-points): 16 s on 4 vCPUs (AMD EPYC).", "r²SCAN single point with band energies, 6 runs (12 atoms, 288 k-points): from 10 s (bands at 132 k-points) to 19 s (bands at 320 k-points) on 16 vCPUs (AMD EPYC), summing to 90 s.", "BoltzTraP2, band interpolation and Boltzmann transport, 4 runs (12 atoms): from 4 s (7 bands, 48 irreducible k-points) to 11 s (8 bands, 616 irreducible k-points) on 4 vCPUs (AMD EPYC), summing to 27 s.", "Together these used 27 vCPU-minutes."]}}